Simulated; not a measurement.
{"formula": "Sr4AuIn3", "space_group": "P4/mmm", "property": "optical response and colour of a metal", "method": {"name": "r²SCAN", "program": "dft", "known_error": "In our tests on 21 metals, its reflectance near 633 nm missed the measured one by 4 percentage points in the median, but by 19 to 28 in copper, TiN and AuAl₂, and in an earlier test by 38 in VN."}, "notes": ["The spectrum is that of independent particles, without local fields or spin–orbit coupling. The free electrons' damping isn't calculated, but taken as 0.1 eV. The transitions between bands are smeared by 0.1 eV, and their lifetimes, which would smooth peaks and dips, are left out.", "A reflectance is a flat surface's at normal incidence, and the colour is that of its mirror reflection in daylight. They and ε are means over polarisations. The film is free-standing and has that mean ε, and the sunlight is AM1.5G. The sphere is far smaller than the wavelength, and a value for a range is a mean over photon energy. The dip is the lowest clear local minimum from 390 to 750 nm, and its place is only rough.", "The lowest plasmon is taken as the first energy at which ε₁ rises through zero with an ε₂ under 2, or under 5 if that zero is sharp. The strongest peak of energy loss can lie far higher. Over 8 eV ε₁ often grazes zero, so the plasmon can be many eV wide, and another zero could have counted. Its energy hasn't been tested against measurement."], "values": {"unscreened_plasma_energy_of_free_electrons_eV": 4.76, "least_unscreened_plasma_energy_over_polarisations_eV": 4.02, "polarisation_of_plasmon_and_onset": "across c", "lowest_plasmon_eV": 10.18, "interband_onset_eV": null, "reflectance_percent": {"450 nm": 56, "550 nm": 57, "633 nm": 64, "650 nm": 64}, "permittivity_at_633_nm": {"ε1": -7.7, "ε2": 9.8}, "dip_in_reflectance": {"wavelength_nm": 500, "reflectance_percent": 50}, "interband_ε2": {"0.5 eV": 62, "0.75 eV": 29, "1 eV": 16, "1.25 eV": 19, "1.5 eV": 14, "2 eV": 9.1, "3 eV": 5.6, "5 eV": 4.3}, "plasmonic_quality_−ε1/ε2_at_633_nm": 0.79, "colour_CIELAB": {"L*": 80, "a*": 5, "b*": 3, "C*": 6}, "sunlight_absorbed_by_an_opaque_piece_percent": 33, "daylight_through_a_10_nm_film_percent": 44, "width_of_hyperbolic_range_eV": 0.0, "absorption_of_a_small_sphere_in_water_um2_per_um3": {"400 to 700 nm": 34, "700 to 1350 nm": 6.3}, "mean_interband_ε2_from_800_to_2500_nm": 24}, "structure": {"cell": {"a": 3.945, "c": 16.39}, "sites": [["Sr", "2g", 0, 0, 0.1134], ["Sr", "2g", 0, 0, 0.3726], ["Au", "1c", 0.5, 0.5, 0], ["In", "1d", 0.5, 0.5, 0.5], ["In", "2h", 0.5, 0.5, 0.2453]], "relaxed_in": "r²SCAN", "starting_structure": "a calculated one from the Alexandria database"}, "ground_state": {"method": "r²SCAN", "program": "dft", "energy_above_hull_meV_per_atom": 46, "magnetic_order": "none"}, "notes_on_the_results": {"notes": ["The free electrons' plasma energy is 4.76 eV (5.1 across c and 4.0 along c). The plasmon is given for light polarised across c, where the crystal conducts best. With the transitions between bands, the lowest plasmon lies at 10.18 eV, where that polarisation's ε₁ rises through zero and ε₂, with the free electrons' part, is 0.42.", "Up to 8 eV, the mean ε₂ of the transitions between bands has a local peak of 4.5 at 4.8 eV. For light polarised across c, the ε₂ of the transitions between bands is already over 1 at 0.3 eV, the lowest energy that is looked at, so no onset is given. A clear window, in which it stays under 1 just above the plasmon, is looked for only where the plasmon lies under 5 eV.", "Between 0.5 and 5 eV, a small sphere of it in water absorbs with its most prominent peak at 4.12 eV, where its cross-section for each volume is 87 μm² per μm³ and ε is −1.6 + 3.7i for the polarisation that absorbs most. The sphere's plasmon needs ε₁ near −3.5 and a small ε₂."]}, "run_times": {"this_property": ["r²SCAN single point with independent-particle optics (8 atoms, 256 k-points, 128-point k-mesh for the optics, 141 bands, k·p interpolation between the k-points): 46 s on 4 vCPUs (AMD EPYC)."]}}